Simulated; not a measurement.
{"property": "core-level binding energies and their shifts (XPS)", "surface": "bare β-Si₃N₄(0001)", "species": "Hf(NMe2)4 (tetrakis(dimethylamido)hafnium), adsorbed whole. Its Hf is bonded to 3 N of the surface; 3 of its N are each bonded to 1 Si of the surface.", "structure_from": "r²SCAN+rVV10 in our DFT code relaxed it, after a search with a learned potential. It's the lowest structure found in which the adsorbate stays whole, and its reactions, which may lead lower, weren't searched for. In that functional it lies at -8.63 eV from the clean slab and the free adsorbate.", "series": ["Core levels after adsorption of compounds of Hf on bare β-Si₃N₄(0001), changing the ligands", "Core levels after adsorption of the compounds M(NMe2)4 on bare β-Si₃N₄(0001), changing the central atom M", "Core levels after adsorption of Hf(NMe2)4 on β-Si₃N₄(0001), changing how the surface is ended"], "slab": "The slab was cut from the bulk crystal, with five atomic planes. Its lowest layers are held at the bulk's places, and their cut bonds are capped with H. Its top was annealed with the learned potential PET-MAD-S 1.6, and r²SCAN+rVV10 then chose among several forms. Here its cell has 45 Si, 64 N, 42 H, Hf and 8 C in all, on 1.50 nm², which makes 0.67 of the added species per nm². This is the cleaved face, whose threefold Si and twofold N atoms have states in the gap. The crystal's own narrow channels run straight through the slab, to its held back. The clean face is metastable, as a rearranged form of a slab of 123 atoms lies about 1.5 eV lower in r²SCAN+rVV10.", "definition": "A binding energy is the energy that takes one electron out of that atom's core shell, with the other electrons relaxed and the nuclei held, as in the main line of an X-ray photoelectron spectrum (XPS). It counts from the clean face's vacuum level, with the substrate's own lines held where they are on the clean face, as spectra are aligned in practice. A measured spectrum counts from the sample's Fermi level, and so lies several eV lower, so it's the distances between the lines here, the substrate's included, that compare with one. A shift is this line less the other, so that a positive one is a higher binding energy. Its initial-state part is the change in the depth of the shell's Kohn–Sham level without a hole, and its final-state part is the rest, which is negative where the hole is better screened. Satellites, multiplets and vibrations are left out.", "method": "Plane-wave PAW DFT in VASP 6.6.1, in r²SCAN, HSE06 and PBEsol, all on that one structure, with a cutoff of 450 eV, real-space projectors, Gaussian smearing of 0.05 eV, the Γ point, and the Coulomb kernel cut off across the vacuum. The PAW files are Si_GW, N_GW, H, Hf_sv_GW and C. Each energy is the difference of two self-consistent total energies, with and without the hole (ΔSCF). The hole is spherical and has no spin, and the rest of the core is frozen. The runs have no spin. The electron leaves the slab. Our own classical correction turns the thin slab, with a hole in every cell, into a thick solid with one hole. It treats the hole as a charge in a layered dielectric (after Komsa and Pasquarello, Phys. Rev. Lett. 110, 095505, 2013), whose permittivity is the slab's own answer to a field in r²SCAN. With a hole the bands' fillings are held, with few or no empty bands, so VASP's warnings of too few bands and of their order are expected. The energy is minimised until a step gains under 3 meV, or for at most 16 steps (twice, if those still gain over 30), in PBEsol from the ground state's orbitals, and then in each other functional from the last one's. That aims at the state which grows out of the ground state, though where the hole pulls an empty level down, electrons can drift into it. Charges are Bader's, from critic2, and count the hole's own. They're only a rough guide to a shift, since a hole makes its atom's basin swell, and the border between two atoms of one element moves easily. So a species' gain of Bader electrons overstates what the hole draws from the slab, most of all where its atom is bonded to the surface. A bond here is a distance within about 0.4 Å of the sum of two covalent radii.", "scale": "The calculation gives only differences, so each functional is made to match one measured line of each element, which no shift depends on: Hf 4f7/2 at 14.2 eV from the Fermi level in hafnium (as given by the X-Ray Data Booklet), with HSE06 made to match r²SCAN on HfCl4 gas instead; N 1s at 405.52 eV in NH3 gas (as given by Jana and Herbert, 2023); C 1s at 290.84 eV in CH4 gas (as given by Wang and Chong, 2025); Si 2p3/2 at 107.1 eV in SiH4 gas (our estimate from the 107.3 eV that Ozaki et al., 2016 give for Si 2p, which we take for the doublet's centre). ", "known_errors": "Our lab check was on OH, water and small molecules on oxides, half of them on TiO₂. r²SCAN missed 14 measured shifts between two lines of one element in one sample by 0.30 eV on average, or 11% of their mean size (HSE06 by 0.31 eV and PBEsol by 0.29 eV), and by 1.1 at most, and had the right sign in 14 of the 14 of 0.2 eV or more. It missed 4 distances between lines of unlike elements by 0.34 eV on average, or 0.16% (HSE06 by 0.26 eV and PBEsol by 0.53 eV), and by 0.5 at most. That met our own marks. It had no case like this one, with such a species on this sort of substrate, so these values' errors may be larger. A transition metal's own line in a compound is less sure: r²SCAN missed 6 measured shifts of Ti, Cr, Fe and Co between gases by 0.45 eV on average, or 18% (HSE06 by 0.30 eV). The scale of Hf is set in a metallic crystal, and carries over to other materials less well. On such scales r²SCAN's binding energies of gases were off from measurements by -0.1 to +0.1 eV for Sn, -1.2 to -0.3 eV for Ti, -1.1 to -0.3 eV for Cr, +0.3 to +0.4 eV for Fe and +0.2 to +0.9 eV for Co (at most 0.3%), and no other element was tested. A distance between such a line and another element's has that error too, and shifts between like compounds should be surer. On the molecules by which we chose the PAW files, r²SCAN's shifts differed on average from those of all-electron PySCF, whose whole core relaxes, by 0.04 eV for Hf (2%; 3 molecules; 0.25 eV in the final-state part alone), 0.04 eV for N (1%; 8 molecules; 0.02 eV in the final-state part alone), 0.05 eV for C (1%; 10 molecules; 0.03 eV in the final-state part alone) and 0.18 eV for Si (7%; 6 molecules; 0.11 eV in the final-state part alone). In tests on a few insulators and semiconductors, a line moved by 0.03 eV on average and 0.16 at most with the holes twice as far apart, at the same coverage (21 holes, in PBEsol); by 0.03 eV on average and 0.10 at most with a thicker slab (9 holes, in PBEsol); by 0.01 eV on average and 0.08 at most with a finer k-mesh (15 holes, in PBEsol); by 0.03 eV on average and 0.13 at most with a cutoff of 600 eV and exact projectors (9 holes, in r²SCAN). Between our thin slabs of one compound, the distance of the substrate's own lines from each other varies by up to about 0.4 eV (0.7 in SrTiO₃). No shift of a surface species from a free molecule was checked against measurements, and such a one also has the error of the face's vacuum level. The lines are for this coverage, and include the field of the species in the other cells. In three PBEsol tests outside metals, a quarter of the coverage moved a line by 0.14 to 0.37 eV, or 14 to 27% of the species' change to the vacuum level. A line also depends on its structure: bonds 0.02 Å shorter moved one molecule's Hf 4f by 0.22 eV.", "doubts_on_the_structure": ["It counts as whole, but has 1 Hf–N bond stretched by over 18%, and so has gone part of the way to a reaction."], "substrate": {"about": "Its own lines are of a hole on one atom near the clean slab's middle, which is only 3 Å under its outermost atoms, moved by their initial-state shifts to the mean of that element's atoms there.", "binding_energy_eV": {"Si 2p3/2": {"r²SCAN": 106.81, "HSE06": 106.81, "PBEsol": 106.73}, "N 1s": {"r²SCAN": 402.64, "HSE06": 402.66, "PBEsol": 402.81}}, "standard_deviation_of_those_atoms'_levels_in_r²SCAN_eV": {"Si": 0.15, "N": 0.25}, "electronic_permittivity_in_the_slab's_middle_in_r²SCAN": 4.2, "change_of_the_vacuum_level_from_the_clean_face's_in_r²SCAN_eV": -1.33}, "lines": [{"line": "Hf 4f7/2", "atom": "Hf1", "which_is": "Hf in Hf(NMe2)4, bonded to 4 N, and to 3 N of the surface", "atoms_like_it_with_itself": 1, "bond_lengths_ang": {"N": [2.11, 2.39, 2.4, 2.48], "surface N": [2.33, 2.34, 2.39]}, "height_over_the_clean_face's_outermost_heavy_atom_ang": 1.1, "doubt": "Its energy was slow to settle, probably as electrons drifted into a level that the hole pulls down. So every functional's value may include some or all of that transfer, and a measured line may be split, or lie higher. ", "binding_energy_eV": {"r²SCAN": 22.11, "HSE06": 22.12, "PBEsol": 21.74}, "shifts": [{"from": "free Hf(NMe2)4's Hf bonded to 4 N", "eV": {"r²SCAN": 1.91, "HSE06": 1.94, "PBEsol": 1.82}, "initial-state_part_in_r²SCAN_eV": 3.19, "final-state_part_in_r²SCAN_eV": -1.28}], "in_r²SCAN": {"bader_charge_without_and_with_the_hole_e": [2.46, 2.4], "species'_gain_of_bader_electrons_with_the_hole": 0.5, "correction_for_the_hole's_images_already_included_eV": 2.14}}, {"line": "N 1s", "atom": "N2", "which_is": "N in Hf(NMe2)4, bonded to 2 C and Hf, and to Si of the surface", "atoms_like_it_with_itself": 3, "bond_lengths_ang": {"C": [1.49, 1.49], "Hf": [2.48], "surface Si": [1.8]}, "height_over_the_clean_face's_outermost_heavy_atom_ang": 1.4, "binding_energy_eV": {"r²SCAN": 404.65, "HSE06": 404.71, "PBEsol": 404.8}, "shifts": [{"from": "the substrate's own line", "eV": {"r²SCAN": 2.01, "HSE06": 2.05, "PBEsol": 1.99}, "initial-state_part_in_r²SCAN_eV": 1.81, "final-state_part_in_r²SCAN_eV": 0.2}, {"from": "free Hf(NMe2)4's N bonded to 2 C and Hf", "eV": {"r²SCAN": 1.69, "HSE06": 1.71, "PBEsol": 1.67}, "initial-state_part_in_r²SCAN_eV": 2.72, "final-state_part_in_r²SCAN_eV": -1.03}], "in_r²SCAN": {"bader_charge_without_and_with_the_hole_e": [-1.51, -1.32], "species'_gain_of_bader_electrons_with_the_hole": 0.22, "range_of_the_like_atoms'_initial-state_shifts_from_this_one_eV": [-0.01, 0.05], "correction_for_the_hole's_images_already_included_eV": 2.14}}, {"line": "C 1s", "atom": "C3", "which_is": "C in Hf(NMe2)4, bonded to 3 H and N", "atoms_like_it_with_itself": 8, "bond_lengths_ang": {"H": [1.08, 1.1, 1.1], "N": [1.45]}, "height_over_the_clean_face's_outermost_heavy_atom_ang": 4.2, "binding_energy_eV": {"r²SCAN": 291.22, "HSE06": 291.23, "PBEsol": 291.23}, "shifts": [{"from": "free Hf(NMe2)4's C bonded to 3 H and N (the mean of 8 such atoms, at 290.92 eV in r²SCAN, which lie from 290.85 to 290.98)", "eV": {"r²SCAN": 0.31, "HSE06": 0.29, "PBEsol": 0.34}, "initial-state_part_in_r²SCAN_eV": 1.31, "final-state_part_in_r²SCAN_eV": -1.0}], "in_r²SCAN": {"bader_charge_without_and_with_the_hole_e": [0.4, -0.73], "species'_gain_of_bader_electrons_with_the_hole": 0.21, "range_of_the_like_atoms'_initial-state_shifts_from_this_one_eV": [-0.37, 0.27], "correction_for_the_hole's_images_already_included_eV": 2.46}}, {"line": "N 1s", "atom": "N4", "which_is": "N in Hf(NMe2)4, bonded to 2 C and Hf", "atoms_like_it_with_itself": 1, "bond_lengths_ang": {"C": [1.45, 1.45], "Hf": [2.11]}, "height_over_the_clean_face's_outermost_heavy_atom_ang": 3.2, "binding_energy_eV": {"r²SCAN": 403.4, "HSE06": 403.39, "PBEsol": 403.59}, "shifts": [{"from": "the substrate's own line", "eV": {"r²SCAN": 0.76, "HSE06": 0.73, "PBEsol": 0.78}, "initial-state_part_in_r²SCAN_eV": 0.59, "final-state_part_in_r²SCAN_eV": 0.17}, {"from": "free Hf(NMe2)4's N bonded to 2 C and Hf", "eV": {"r²SCAN": 0.44, "HSE06": 0.38, "PBEsol": 0.46}, "initial-state_part_in_r²SCAN_eV": 1.51, "final-state_part_in_r²SCAN_eV": -1.07}], "in_r²SCAN": {"bader_charge_without_and_with_the_hole_e": [-1.27, -1.19], "species'_gain_of_bader_electrons_with_the_hole": 0.26, "correction_for_the_hole's_images_already_included_eV": 2.34}}, {"line": "Si 2p3/2", "atom": "Si5", "which_is": "surface Si bonded to 3 N, and to N of the species", "atoms_like_it_with_itself": 3, "bond_lengths_ang": {"N": [1.69, 1.73, 1.79], "species N": [1.79]}, "height_over_the_clean_face's_outermost_heavy_atom_ang": -0.2, "binding_energy_eV": {"r²SCAN": 107.07, "HSE06": 107.1, "PBEsol": 106.97}, "shifts": [{"from": "the substrate's own line", "eV": {"r²SCAN": 0.26, "HSE06": 0.29, "PBEsol": 0.24}, "initial-state_part_in_r²SCAN_eV": 0.31, "final-state_part_in_r²SCAN_eV": -0.05}], "in_r²SCAN": {"bader_charge_without_and_with_the_hole_e": [3.05, 2.94], "range_of_the_like_atoms'_initial-state_shifts_from_this_one_eV": [-0.04, 0.02], "correction_for_the_hole's_images_already_included_eV": 2.01}}, {"line": "N 1s", "atom": "N6", "which_is": "surface N bonded to 2 Si, and to Hf of the species", "atoms_like_it_with_itself": 3, "bond_lengths_ang": {"Si": [1.69, 1.73], "species Hf": [2.34]}, "height_over_the_clean_face's_outermost_heavy_atom_ang": -0.2, "binding_energy_eV": {"r²SCAN": 401.99, "HSE06": 402.03, "PBEsol": 402.2}, "shifts": [{"from": "the substrate's own line", "eV": {"r²SCAN": -0.65, "HSE06": -0.63, "PBEsol": -0.61}, "initial-state_part_in_r²SCAN_eV": -0.37, "final-state_part_in_r²SCAN_eV": -0.28}], "in_r²SCAN": {"bader_charge_without_and_with_the_hole_e": [-2.16, -1.64], "range_of_the_like_atoms'_initial-state_shifts_from_this_one_eV": [-0.2, 0.01], "correction_for_the_hole's_images_already_included_eV": 2.01}}], "agreement_of_the_functionals": {"shifts_whose_sign_they_agree_on": 8, "shifts_whose_sign_they_disagree_on": 0, "their_mean_span": "0.06 eV, or 6% of the shifts' mean size"}, "clean_face's_top_atoms'_binding_energies_in_r²SCAN_eV": ["N bonded to 3 Si, 0.0 Å deep: 404.16", "Si bonded to 3 N, 0.5 Å deep: 107.24", "N bonded to 2 Si, 0.2 Å deep: 401.74", "Si bonded to 4 N, 1.6 Å deep: 106.64", "N bonded to 3 Si, 1.7 Å deep: 402.12", "N bonded to 3 Si, 1.7 Å deep: 402.98"], "structure": {"about": "In Å, with z along the outward normal. The atoms with lines are numbered, and the rest of the species and the slab's nearest atoms follow.", "cell_ang": [[13.158, 0.0, 0.0], [-6.579, 11.395, 0.0], [0.0, 0.0, 23.0]], "atoms": ["Hf1 0.00 0.00 0.00", "N2 0.26 -2.45 0.31", "C3 -0.72 0.85 3.15", "N4 0.00 0.13 2.11", "Si5 1.49 2.19 -1.31", "N6 -0.17 1.94 -1.30", "C 1.56 2.50 1.31", "N 1.88 1.46 0.29", "C 3.21 0.91 0.65", "H 1.54 2.03 2.29", "H 2.32 3.28 1.31", "H 0.59 2.95 1.12", "H 3.94 1.71 0.70", "H 3.54 0.19 -0.08", "H 3.14 0.43 1.62", "C 1.15 -0.42 2.81", "H -1.57 1.41 2.80", "H -1.07 0.16 3.94", "H -0.05 1.57 3.66", "H 1.85 -0.91 2.14", "H 0.85 -1.14 3.58", "H 1.71 0.37 3.34", "C -2.35 2.25 0.67", "N -2.22 0.81 0.30", "C -2.99 -0.06 1.25", "H -1.54 2.54 1.34", "H -3.31 2.42 1.15", "H -2.31 2.88 -0.21", "H -2.53 -0.09 2.23", "H -4.02 0.31 1.35", "H -3.03 -1.08 0.87", "C -1.03 -3.10 0.67", "C 1.21 -3.00 1.30", "H -1.78 -2.98 -0.09", "H -0.87 -4.17 0.82", "H -1.37 -2.65 1.61", "H 2.21 -2.57 1.19", "H 0.84 -2.80 2.30", "H 1.29 -4.08 1.18", "Si -1.16 2.32 -2.68", "N 2.07 1.45 -2.76", "Si -2.68 0.19 -1.32", "N 2.16 3.84 -1.15", "Si 1.08 -2.45 -1.30", "N -1.62 -1.12 -1.35", "N 4.65 2.47 -1.33", "N 1.73 -0.89 -1.29", "N -4.50 2.79 -1.31", "N -0.23 -5.27 -1.31", "N 2.20 -3.83 -1.16", "N -4.45 -0.05 -1.16", "N -2.17 3.74 -2.64", "N 4.29 -0.04 -2.63", "N -2.22 -3.75 -2.65", "Si -1.48 -2.16 -2.70", "N -2.36 1.07 -2.77", "Si 2.55 -0.22 -2.67", "Si 3.83 3.82 -1.58", "Si 1.49 2.19 -4.21", "N -0.24 2.33 -4.19", "Si 1.35 -5.27 -1.57", "Si -3.91 3.56 -2.69", "N 0.20 -2.58 -2.78"]}, "run_times": ["the ground state of a slab in VASP, in PBEsol and then r²SCAN and then HSE06, with its answer to a field (160 atoms): 1,262 s on 16 vCPUs (AMD EPYC).", "a core hole of a slab in VASP, in PBEsol and then r²SCAN and then HSE06, 6 runs (160 atoms): 785 to 1,438 s each on 16 vCPUs (AMD EPYC)."]}